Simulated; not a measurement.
{"formula": "Pu2Br4Cl", "space_group": "R-3m", "property": "relaxed structure and formation energy", "method": {"name": "r²SCAN+rVV10", "program": "dft", "known_error": "On compounds of Pa to Cm in our tests, with or without rVV10, it missed over 50 measured formation enthalpies by 0.07 to 0.08 eV per atom and 147 volumes by 2.2% on average."}, "notes": ["A learned potential took the relaxation's first steps, and DFT finished it. No distortion of lower symmetry was looked for, except any that an order of spins or orbitals brings, so the crystal may be unstable against one.", "The values with spin–orbit coupling rest on a further run, with no atom moved and the spins started along c. All the others leave it out. With Pa to Cm we haven't tested the coupling's effect on the formation energy against measurement, and it can differ much between functionals and between programs.", "The hull is built from a list of measured and predicted phases of these elements, in the same method. Most of those were relaxed by a learned potential and then loosely by DFT, which in a few left the potential's cell as it was.", "In our tests the cohesive energies of Th to Cm missed by up to 1 eV per atom.", "The density takes Pu's mass number as 244.", "The states at the Fermi level are averaged over about 0.1 eV.", "A label such as Br1 counts that element's sites, in the structure's order.", "The formation energy is relative to distorted δ-Pu (not its usual form, antiferromagnetic in r²SCAN+rVV10, unlike the real metal), solid Br₂ and Cl₂ molecules.", "Our list of phases has no other structure of this formula, so none was compared.", "A partly filled 5f shell has several states in r²SCAN, and a calculation can end in one that is up to 0.1 eV per atom above the lowest, with another gap and another ranking of the magnetic orders. In our tests, r²SCAN's volumes for metals with moments on plutonium ran from 6% too small to 10% too large. In our tests, r²SCAN put plutonium's dihalides, Pu₂Cl₅ and Pu₂Br₅ 50 to 150 meV per atom below mixtures of the metal and the trihalide. That is doubtful, since a study of the phase diagram of Pu and PuCl₃ found no lower chloride (Los Alamos report LADC-5728).", "The moments on plutonium are the spins alone, without the orbital moment, which opposes the spin and is usually as large or larger. The real moments on plutonium, and their order, may be quite different, and in many such metals they vanish. With five 5f electrons plutonium's real moment is about 1 μB at most, and with six it is zero, so a larger spin here doesn't mean a larger real moment.", "Plutonium has no stable isotope, so this crystal is radioactive.", "DFT can miss strong correlation in the 5f bands of plutonium, so the real states at the Fermi level may be quite different.", "Without a U, r²SCAN+rVV10 can turn an insulating oxide or halide with moments into a metal.", "r²SCAN+rVV10 can give a metal moments that are too large, or that the real one lacks, and can choose the wrong order."], "caution": "Some of these results are doubtful; see the notes after them.", "structure": {"cell": {"a": 5.113, "c": 29.262}, "sites": [["Pu", "6c", 0, 0, 0.0935], ["Br", "6c", 0, 0, 0.201], ["Br", "6c", 0, 0, 0.4004], ["Cl", "3a", 0, 0, 0]], "relaxed_in": "r²SCAN+rVV10", "before_relaxation": {"source": "a calculated one from the Alexandria database", "space_group": "R-3m", "cell": {"a": 5.172, "c": 29.233}, "sites": [["Pu", "6c", 0, 0, 0.0936], ["Br", "6c", 0, 0, 0.2011], ["Br", "6c", 0, 0, 0.4026], ["Cl", "3a", 0, 0, 0]]}}, "values": {"formation_energy_eV_per_atom": -1.982, "energy_above_hull_meV_per_atom": 67, "cohesive_energy_eV_per_atom": 4.07, "band_gap_eV": 0.0, "states_at_fermi_level_per_eV_per_atom": 1.23, "unenhanced_sommerfeld_coefficient_mJ_per_K2_per_mol_of_atoms": 2.91, "density_g_per_cm3": 6.34, "volume_Å3_per_atom": 31.55, "magnetic_order": "ferromagnetic", "kind_of_order_is_decided_in_this_method": false, "net_moment_μB_per_formula_unit": 11.0, "formation_energy_with_spin_orbit_eV_per_atom": -1.91, "band_gap_with_spin_orbit_eV": 0.0, "states_at_fermi_level_with_spin_orbit_per_eV_per_atom": 1.29, "dimensions_of_bonding": 3, "is_polar": false, "nearest_neighbours_Å": {"Pu–Cl": 2.74, "Pu–Br": 3.05}, "neighbours": {"Pu": "1 Cl at 2.74 Å and 7 Br (3 at 3.05, 1 at 3.15 and 3 at 3.16 Å) [PuClBr₇ cube]", "Br1": "4 Pu (1 at 3.15 and 3 at 3.16 Å)", "Br2": "3 Pu at 3.05 Å", "Cl": "2 Pu at 2.74 Å (180° apart)"}, "lowest_mixture_of_other_formulas": [{"formula": "Pu2Br5", "space_group": "P2_1/m", "share_of_atoms": 0.8, "formation_energy_eV_per_atom": -1.935, "structure_is_by_analogy": true}, {"formula": "Pu2Cl5", "space_group": "C2/c", "share_of_atoms": 0.2, "formation_energy_eV_per_atom": -2.505, "structure_is_from": "OQMD"}], "energy_above_that_mixture_meV_per_atom": 67}, "notes_on_the_results": {"notes": ["Through its 7 Br and 1 Cl, Pu shares edges with 9 Pu, and a corner with 1 Pu.", "The magnetic order is undecided, since the lowest states are too close to rank with confidence.", "A distortion to a lower symmetry strains the crystal by up to 1.0% and shifts atoms by up to 0.01 Å, which is averaged out in the structure that is given."]}, "run_times": {"relaxation_and_ground_state": ["The learned potential PET-OMat, first guess at the structure, which DFT may not use (7 atoms): 16 s on 4 vCPUs (AMD EPYC).", "r²SCAN+rVV10 single point, 10 runs (spin-polarised): from 33 s to 64 s (both of those: 7 atoms, 50 k-points, light settings) on 4 vCPUs (Intel Xeon), summing to 8.1 min.", "r²SCAN+rVV10 single point, 13 runs (spin-polarised): from 17 s (14 atoms, 64 k-points, light settings) to 16 min (14 atoms, 200 k-points) on 16 vCPUs, summing to 33 min.", "r²SCAN+rVV10 relaxation, 5 runs (spin-polarised): from 61 s (7 atoms, 400 k-points, 5 steps) to 5.8 min (14 atoms, 120 k-points, 5 steps) on 16 vCPUs (Intel Xeon), summing to 19 min.", "r²SCAN+rVV10 single point with band energies, 3 runs (7 atoms, 400 k-points, spin-polarised): from 83 s (bands at 41 k-points) to 2.3 min (bands at 308 k-points) on 16 vCPUs (Intel Xeon), summing to 5.8 min.", "r²SCAN+rVV10 single point with density of states (7 atoms, 100 k-points, 800-point k-mesh for the density of states, spin-polarised): 70 s on 16 vCPUs (Intel Xeon).", "r²SCAN+rVV10+SOC single point with density of states (7 atoms, 100 k-points, 800-point k-mesh for the density of states): 7.1 min on 16 vCPUs (Intel Xeon).", "Together these used 18 vCPU-hours."]}}